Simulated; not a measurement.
{"material": "La7Rh3", "space_group": "P6_3mc (186)", "method": "Plane-wave PAW DFT in our DFT code, on a perfect, fully ordered crystal, which may really be disordered, or stable only at another pressure or temperature. The main method, r²SCAN, relaxed it at 0 K within its space group, and searched its primitive cell for a lower electronic or magnetic state. Its Fermi surface is in r²SCAN, PBEsol, LAK (the meta-GGA of Lebeda, Aschebrock and Kümmel), HSE06 and r²SCAN with spin–orbit coupling, all from that structure and any moments, with no further search. Spin–orbit coupling is left out unless it's named. The interpolated bands were cut into sheets at a row of energies, for a thermal mean at 295 K, and Chambers's formula was summed over the electrons' semiclassical orbits on them, without magnetic breakdown. Except in any section on phonons, the scattering isn't calculated. Every state is assumed to have either the same mean free path λ or the same relaxation time, whose size then cancels from the weak-field Hall coefficient. In r²SCAN, PBEsol, LAK, HSE06 and r²SCAN with spin–orbit coupling the sheets are the program's coarser ones, since the run with the usual ones failed. The Hall tensors for assumed scattering in r²SCAN, PBEsol, LAK, HSE06 and r²SCAN with spin–orbit coupling, at 295 K, and any bands' parts of them, come instead from further runs, in which our own code summed the weak-field limit of Chambers's formula over the sheets' triangles, with no orbits. Those sheets were cut at the usual accuracy. In r²SCAN, PBEsol and LAK that sum took a denser row of energies, since its terms change sharply with energy.", "definitions": "The Hall tensor R is that of E = (R B) × J, and is negative for electrons. Its mean is a third of its trace. The Hall density is 1/|eR|, from that mean, and counts the carriers only for a single round pocket. ρλ is the resistivity times an equal path, and its mean is that of the mean conductivity. The Hall mobility is the size of the mean R over the mean resistivity, so in an anisotropic metal it mixes directions. It's left out where the anisotropy is extreme, or puts it above the mobility for every choice of axes. The ballistic conductance is per area of the named plane. x lies along a, y in the plane of a and b, and z at right angles to both.", "tests": "Our tests, as shares of a Hall tensor's largest component (or of 0.5e-10 m³/C, if that is more), for assumed scattering: in the main method, finer meshes and sheets moved about 4,000 metals' tensors at 0 K by a median 0.3%, about one in 100 by over 10%, and the worst by 56%. Our own sum over the triangles stands in for the orbits where the usual sheets failed, where ρλ differs over tenfold between directions, or where the tensors at 0 and 295 K lie very far apart. In PBEsol, VASP with BoltzTraP2 repeated 131 cells of up to 8 atoms within a median 2.5% for equal paths and 5% for equal times, though a tenth were over about 20% off, and the worst 73%. The finer settings moved the mean transverse magnetoresistance at 100 T nm by a median 0.3% of itself and up to 20%, where it's over 0.001%. HSE06's k-mesh is twice as coarse as the others', and neither it nor the phonons' meshes were tested.", "lab_check": "Our Hall coefficients missed their lab check, which was fixed beforehand for equal paths. In 15 nonmagnetic compounds at room temperature, two of them silicides and none an aluminide, the main method's differed from the measured ones by a median 59%, with one sign wrong, and 5 of 14 elements' signs were wrong too. For equal times the compounds' differed by 57%, with no sign wrong. With the phonons' own scattering they differed by 39%, with no sign wrong, in the 14 that gave a value. Most of the measurements are of films or were read off figures, and three doubtful ones were left out. Other studies of three of our worst misses, which we looked for only afterwards, differ from those used by up to tenfold and lie nearer to ours, so these figures may overstate our errors up to twofold.", "series": ["The La–Rh system: Hall coefficients", "Crystals in P6_3mc with 2+6+6 La and 6 X in the primitive cell: Hall coefficients"], "doubts": ["Some of these results are doubtful; see the notes after them."], "with_the_phonons'_scattering": "Its phonons weren't calculated, so its stability is unchecked too.", "its_mean_for_equal_paths": {"sign": "All 5 methods with a value have it positive, though they share that assumption.", "range_across_methods_1e-10_m3_C": 4.5, "as_percent_of_their_mean_size": 180.0}, "from_that_mean": {"r²SCAN": {"sign": "as of holes", "Hall_density_1e22_per_cm3": 4.1, "Hall_density_per_atom": 1.21, "Hall_mobility_for_each_nm_of_path_cm2_V_s": 0.532}, "PBEsol": {"sign": "as of holes", "Hall_density_1e22_per_cm3": 2.03, "Hall_density_per_atom": 0.597, "Hall_mobility_for_each_nm_of_path_cm2_V_s": 1.07}, "LAK": {"sign": "as of holes", "Hall_density_1e22_per_cm3": 5.12, "Hall_density_per_atom": 1.51, "Hall_mobility_for_each_nm_of_path_cm2_V_s": 0.427}, "HSE06": {"sign": "as of holes", "Hall_density_1e22_per_cm3": 1.09, "Hall_density_per_atom": 0.321, "Hall_mobility_for_each_nm_of_path_cm2_V_s": 1.95}, "r²SCAN with spin–orbit coupling": {"sign": "as of holes", "Hall_density_1e22_per_cm3": 5.01, "Hall_density_per_atom": 1.48, "Hall_mobility_for_each_nm_of_path_cm2_V_s": 0.416}}, "by_band_in_r²SCAN_for_equal_paths": {"about": "The bands near the Fermi level, upwards in energy, but for those with next to no part. Two that a screw axis sticks together on a face of the zone count as one.", "bands": [{"percent_of_the_conductivity": 2.3, "part_of_the_mean_Hall_coefficient_1e-10_m3_C": 1.52}, {"percent_of_the_conductivity": 51.2, "part_of_the_mean_Hall_coefficient_1e-10_m3_C": 5.68}, {"percent_of_the_conductivity": 44.3, "part_of_the_mean_Hall_coefficient_1e-10_m3_C": -3.91}, {"percent_of_the_conductivity": 2.2, "part_of_the_mean_Hall_coefficient_1e-10_m3_C": -1.77}]}, "magnetoresistance": {"about": "The rise of the resistivity in a field, in % and to no finer than 0.001, for equal paths. It depends only on the field times the path. A mean is over fields and currents along x, y and z. These values have no lab check.", "transverse_mean": {"r²SCAN": {"100 T nm": 6.9, "1000 T nm": 150.0}, "PBEsol": {"100 T nm": 6.7, "1000 T nm": 140.0}, "LAK": {"100 T nm": 6.7, "1000 T nm": 140.0}, "HSE06": {"100 T nm": 6.6, "1000 T nm": 130.0}, "r²SCAN with spin–orbit coupling": {"100 T nm": 6.6, "1000 T nm": 140.0}}, "longitudinal_mean": {"r²SCAN": {"100 T nm": 2.6, "1000 T nm": 36.0}, "PBEsol": {"100 T nm": 2.6, "1000 T nm": 35.0}, "LAK": {"100 T nm": 2.5, "1000 T nm": 34.0}, "HSE06": {"100 T nm": 2.4, "1000 T nm": 32.0}, "r²SCAN with spin–orbit coupling": {"100 T nm": 2.5, "1000 T nm": 35.0}}, "in_r²SCAN_at_100_T_nm": {"field along x": {"current along x": 3.4, "current along y": 8.1, "current along z": 2.5}, "field along y": {"current along x": 8.1, "current along y": 3.5, "current along z": 2.6}, "field along z": {"current along x": 9.9, "current along y": 9.9, "current along z": 0.9}}}, "Fermi_surface": {"r²SCAN": {"rho_lambda_1e-16_ohm_m2": {"along a": 33.5, "along c": 22.2, "mean": 28.6}, "mean_speed_1e5_m_s": 2.2, "ballistic_conductance_1e15_S_m2": {"(0001)": 0.299, "(10-10)": 0.234, "(11-20)": 0.236, "(10-11)": 0.285}}, "PBEsol": {"rho_lambda_1e-16_ohm_m2": {"along a": 34.6, "along c": 21.5, "mean": 28.8}, "mean_speed_1e5_m_s": 1.99, "ballistic_conductance_1e15_S_m2": {"(0001)": 0.304, "(10-10)": 0.229, "(11-20)": 0.23, "(10-11)": 0.287}}, "LAK": {"rho_lambda_1e-16_ohm_m2": {"along a": 32.3, "along c": 23.2, "mean": 28.6}, "mean_speed_1e5_m_s": 2.23, "ballistic_conductance_1e15_S_m2": {"(0001)": 0.291, "(10-10)": 0.24, "(11-20)": 0.241, "(10-11)": 0.281}}, "HSE06": {"rho_lambda_1e-16_ohm_m2": {"along a": 33.0, "along c": 24.0, "mean": 29.3}, "mean_speed_1e5_m_s": 2.4, "ballistic_conductance_1e15_S_m2": {"(0001)": 0.281, "(10-10)": 0.233, "(11-20)": 0.235, "(10-11)": 0.274}}, "r²SCAN with spin–orbit coupling": {"rho_lambda_1e-16_ohm_m2": {"along a": 35.6, "along c": 22.8, "mean": 30.0}, "mean_speed_1e5_m_s": 2.09, "ballistic_conductance_1e15_S_m2": {"(0001)": 0.289, "(10-10)": 0.222, "(11-20)": 0.223, "(10-11)": 0.274}}}, "at_0_K": {"Hall_coefficient_1e-10_m3_C": {"r²SCAN": {"equal_mean_free_paths": {"field along a": -0.804, "field along c": -18.6, "mean": -6.72}, "equal_relaxation_times": {"field along a": 3.46, "field along c": -16.6, "mean": -3.23}}}, "largest_change_of_a_component_with_finer_meshes_and_sheets_in_r²SCAN": {"equal_mean_free_paths": {"1e-10_m3_C": 0.064, "percent_of_the_largest_component": 0.3}, "equal_relaxation_times": {"1e-10_m3_C": 0.072, "percent_of_the_largest_component": 0.4}}}, "copper_calculated_likewise": {"Hall_coefficient_at_295_K_1e-10_m3_C": {"with_the_phonons'_scattering": {"r²SCAN": -0.399, "PBEsol": -0.389, "RPBE": -0.477}, "equal_mean_free_paths": {"r²SCAN": -0.357, "PBEsol": -0.358, "LAK": -0.35, "HSE06": -0.375}, "equal_relaxation_times": {"r²SCAN": -0.452, "PBEsol": -0.453, "LAK": -0.444, "HSE06": -0.472}}, "transverse_magnetoresistance_at_100_T_nm_percent": {"r²SCAN": 0.027, "PBEsol": 0.027, "LAK": 0.027, "HSE06": 0.028}}, "structure_in_r²SCAN": {"conventional_cell": {"lengths_A": [10.1042, 10.1042, 6.6592], "angles_deg": [90.0, 90.0, 120.0]}, "primitive_vectors_A": [[10.1042, 0.0, 0.0], [-5.0521, 8.7505, 0.0], [0.0, 0.0, 6.6592]], "fractional_sites": [["La", 0.3333, 0.6667, 0.9999], ["La", 0.6667, 0.3333, 0.4999], ["La", 0.1243, 0.8757, 0.245], ["La", 0.1243, 0.2487, 0.245], ["La", 0.7513, 0.8757, 0.245], ["La", 0.8757, 0.1243, 0.745], ["La", 0.8757, 0.7513, 0.745], ["La", 0.2487, 0.1243, 0.745], ["La", 0.4628, 0.5372, 0.543], ["La", 0.4628, 0.9255, 0.543], ["La", 0.0745, 0.5372, 0.543], ["La", 0.5372, 0.4628, 0.043], ["La", 0.5372, 0.0745, 0.043], ["La", 0.9255, 0.4628, 0.043], ["Rh", 0.1871, 0.8129, 0.7742], ["Rh", 0.1871, 0.3742, 0.7742], ["Rh", 0.6258, 0.8129, 0.7742], ["Rh", 0.8129, 0.1871, 0.2742], ["Rh", 0.8129, 0.6258, 0.2742], ["Rh", 0.3742, 0.1871, 0.2742]]}, "notes_on_the_results": {"doubts": ["In HSE06 the program warned of a possible lower state, with a gap or unpaired spins, though true metals can get that warning too. None was searched for.", "For a field along at least one axis, the Hall coefficient's sign depends on the scattering.", "In r²SCAN its bands' parts of the mean Hall coefficient for equal paths nearly cancel, so unequal scattering could change even its sign.", "In r²SCAN with spin–orbit coupling the Hall tensor's terms change sharply with energy, which our row of energies may not resolve, so at 295 K it may be 10% off or more."]}, "run_times": ["r²SCAN relaxation of the crystal, with a search for lower electronic states, in our DFT code (20 atoms): 385 s on 32 vCPUs (AMD EPYC).", "r²SCAN Fermi sheets at 295 K, with their orbits in a magnetic field, in our DFT code, in which at least one calculation stopped for want of memory: 508 s on 16 vCPUs (AMD EPYC).", "r²SCAN Fermi sheets at 295 K, with their orbits in a magnetic field, in our DFT code (20 atoms): 265 s on 16 vCPUs (Intel Xeon).", "r²SCAN Fermi sheets at 0 K, with their orbits in a magnetic field, in our DFT code, 2 runs (20 atoms): 98 to 231 s each on 16 vCPUs (AMD EPYC, Intel Xeon).", "PBEsol Fermi sheets at 295 K, with their orbits in a magnetic field, in our DFT code, in which at least one calculation stopped for want of memory: 369 s on 16 vCPUs (AMD EPYC).", "PBEsol Fermi sheets at 295 K, with their orbits in a magnetic field, in our DFT code (20 atoms): 940 s on 16 vCPUs (Intel Xeon).", "LAK Fermi sheets at 295 K, with their orbits in a magnetic field, in our DFT code, in which at least one calculation stopped for want of memory: 477 s on 16 vCPUs (AMD EPYC).", "LAK Fermi sheets at 295 K, with their orbits in a magnetic field, in our DFT code (20 atoms): 443 s on 16 vCPUs (Intel Xeon).", "HSE06 Fermi sheets at 295 K, with their orbits in a magnetic field, in our DFT code, in which at least one calculation stopped for want of memory: 842 s on 16 vCPUs (AMD EPYC).", "HSE06 Fermi sheets at 295 K, with their orbits in a magnetic field, in our DFT code (20 atoms): 232 s on 16 vCPUs (AMD EPYC).", "r²SCAN with spin–orbit coupling Fermi sheets at 295 K, with their orbits in a magnetic field, in our DFT code, in which at least one calculation stopped for want of memory, 2 runs: 715 to 3,297 s each on 16 vCPUs (AMD EPYC, Intel Xeon).", "r²SCAN with spin–orbit coupling Fermi sheets at 295 K, with their orbits in a magnetic field, in our DFT code (20 atoms): 401 s on 32 vCPUs (AMD EPYC).", "r²SCAN Fermi sheets at 295 K, for the sum over their triangles, in our DFT code, 2 runs (20 atoms): 949 to 2,259 s each on 16 vCPUs (AMD EPYC).", "PBEsol Fermi sheets at 295 K, for the sum over their triangles, in our DFT code, 2 runs (20 atoms): 1,226 to 3,932 s each on 16 vCPUs (AMD EPYC, Intel Xeon).", "LAK Fermi sheets at 295 K, for the sum over their triangles, in our DFT code, 2 runs (20 atoms): 2,276 to 2,739 s each on 16 vCPUs (AMD EPYC, Intel Xeon).", "HSE06 Fermi sheets at 295 K, for the sum over their triangles, in our DFT code (20 atoms): 4,049 s on 16 vCPUs (Intel Xeon).", "r²SCAN with spin–orbit coupling Fermi sheets at 295 K, for the sum over their triangles, in our DFT code, in which at least one calculation stopped for want of memory, 2 runs: 765 to 1,222 s each on 16 vCPUs (Intel Xeon).", "r²SCAN with spin–orbit coupling Fermi sheets at 295 K, for the sum over their triangles, in our DFT code, in which at least one calculation stopped for want of memory, 2 runs: 461 to 473 s each on 32 vCPUs (AMD EPYC).", "r²SCAN with spin–orbit coupling Fermi sheets at 295 K, for the sum over their triangles, in our DFT code (20 atoms): 4,193 s on 32 vCPUs (AMD EPYC).", "Fermi sheets in our DFT code, for the sum over their triangles, with no result as it passed its time limit: 14,404 s on 32 vCPUs (AMD EPYC)."]}